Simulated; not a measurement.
{"formula": "PdCu3", "space_group": "Pm-3m", "property": "phonon-limited electrical resistivity", "method": {"name": "Harmonic phonons and their coupling to the electrons by linear response in r²SCAN, without spin–orbit coupling, and then the Boltzmann equation, whose result our own script scales to the converged plasma energy", "program": "dft", "known_error": "In our tests it gave 0.35 to 1.6 times the measured resistivities of 37 compounds, and typically 0.85 times."}, "notes": ["The mesh of phonons stands for a supercell 13 Å wide. The electrons' smearing of 0.4 eV, with which the phonons were calculated, can hide a weak charge-density wave. For the sums over the Fermi surface, the phonons and their coupling were interpolated onto a much denser mesh.", "The wire is a square one along an edge of the cubic cell, whose walls scatter every electron diffusely. Wires in other directions may differ: in our two tests on cubic metals, they gave up to 7% more in NiAl, and about twice as much in ReO₃.", "In our tests on 20 superconductors, λ in r²SCAN was typically 1.5 times the value inferred from experiment."], "caution": "Some of these results are doubtful; see the notes after them.", "values": {"resistivity_300K_microohm_cm": 2.8, "resistivity_rise_300K_percent_per_K": 0.36, "resistivity_77K_microohm_cm": 0.41, "resistivity_of_8nm_wire_along_best_of_three_axes_300K_microohm_cm": 12, "current_weighted_mean_free_path_300K_nm": 33, "drude_lifetime_300K_fs": 34, "electronic_thermal_conductivity_by_wiedemann_franz_300K_W_per_m_K": 270, "plasma_energy_eV": 7.2, "root_mean_square_fermi_speed_1e6_m_per_s": 0.8, "states_of_both_spins_at_fermi_level_per_eV_per_atom": 0.39, "electron_phonon_coupling_lambda": 0.13, "transport_electron_phonon_coupling": 0.13, "phonon_energy_below_which_half_of_the_transport_coupling_lies_meV": 18, "phonon_energy_below_which_half_of_the_resistivity_at_77K_lies_meV": 15}, "structure": {"cell": {"a": 3.673}, "sites": [["Pd", "1a", 0, 0, 0], ["Cu", "3c", 0, 0.5, 0.5]], "relaxed_in": "r²SCAN", "starting_structure": "a measured one from the Crystallography Open Database"}, "ground_state": {"method": "r²SCAN", "program": "dft", "energy_above_hull_meV_per_atom": 0, "magnetic_order": "none"}, "notes_on_the_results": {"notes": ["The density of states is averaged over much less than 0.1 eV, and a mean over that range differs from it.", "In μΩ cm, the resistivity is 1207 times the transport coupling, λ_tr, over the square of the plasma energy in eV, times 0.95 for how fully 300 K excites the phonons, and times 0.96 for the rest: the current favours the states that scatter least, and the bands change within kT of the Fermi level. The rise with temperature and the value at 77 K are by Ziman's formula, which at 77 K lay 10 to 80% above the full Boltzmann equation in our tests.", "The mean free path isn't scaled to the converged plasma energy, and its convergence with the mesh for the Fermi surface wasn't checked. With an eighth of the points on the mesh for the Fermi surface, the resistivity comes out 7% lower, and the wire's differs by 8%. That is usually mostly the coarser mesh's own error, and no error bar. The full mesh's density of states is within 3% of the converged one. The phonons' own mesh wasn't refined."]}, "run_times": {"this_property": ["r²SCAN single point (4 atoms, 256 k-points): 2 s on 4 vCPUs (AMD EPYC 9R45).", "r²SCAN relaxation, 2 runs (4 atoms): 7 s (4,394 k-points, 3 steps) and 8 s (686 k-points, 2 steps) on 4 vCPUs (AMD EPYC).", "r²SCAN DFPT electron–phonon coupling with its ground state, Boltzmann resistivity and Eliashberg equations (4 atoms, 864 k-points, 32-point q-mesh, 16,384-point fine k- and q-mesh): 21 min on 16 vCPUs (AMD EPYC).", "Together these used 5.5 vCPU-hours."]}}